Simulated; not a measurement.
{"title": "Selective deposition: Ru(tmm)(CO)₃ [tricarbonyl(trimethylenemethane)ruthenium] on a layer of the inhibitor SiMe₃(NMe₂) [(dimethylamino)trimethylsilane] on bare Cu(100)", "layer": {"each_molecule_binds_by": "SiMe₃(NMe₂) → SiC₅H₁₄N* + ½ H₂", "molecules_in_the_full_cell": 2, "molecules_per_nm2": 2.0, "note": "The layer is taken as given here, whether or not it would form and last at a process's temperature."}, "notation": "A star marks what is bound to the surface, and an inhibitor's group is written as its formula in square brackets.", "series": [{"series": "Selective deposition: Ru(tmm)(CO)₃ [tricarbonyl(trimethylenemethane)ruthenium] on a layer of SiMe₃(NMe₂) [(dimethylamino)trimethylsilane] on each surface", "what_changes": "the surface"}, {"series": "Selective deposition: each precursor on a layer of SiMe₃(NMe₂) [(dimethylamino)trimethylsilane] on bare Cu(100)", "what_changes": "the precursor"}, {"series": "Selective deposition: Ru(tmm)(CO)₃ [tricarbonyl(trimethylenemethane)ruthenium] on a layer of each inhibitor on bare Cu(100)", "what_changes": "the inhibitor"}], "method": {"slab": "The slab was cut from the bulk crystal, with 4 atomic layers. The lowest 2 are held at the bulk's places. Learned potentials proposed the layer's packing. For this record DFT relaxed all but the 32 held atoms of the slab's 106 (Cu₆₄Si₂C₁₀H₂₈N₂), in a periodic cell of 10.07 by 10.07 Å at 90° (1.01 nm²) that is 27.5 Å high. Those atoms and that height are the full layer's.", "dft": "Plane-wave PAW DFT, with a cutoff of 540 eV (around which the plane waves fade out), a 2×2 mesh of k-points shifted from Γ by 0.5 and 0.5 of a step, Gaussian smearing of 0.2 eV and a dipole correction. Each gas is one molecule in a box, at the same cutoff. Structures were converged on r²SCAN+rVV10's own forces, to 0.05 eV/Å, or at worst 0.1, unless a doubt says otherwise, by our optimiser, in which a learned potential only chooses the next point. Each energy is then a single point with a search for lower electronic states, magnetic ones included. The values in optB88-vdW and rev-vdW-DF2 are such single points on r²SCAN+rVV10's structures, and not those methods' own minima or saddles.", "search": "The structures were proposed by the potential PET-MAD (PET-MAD-S 1.6, learned from r²SCAN without spin), with D3(BJ) added. For binding, the whole precursor was dropped on the layer from up to 32 starts, and the lowest were briefly annealed with the layer. A reaction's own start counts as bound too, unless the potential's way in to it has a hump that would hinder it. A lower start behind such a hump is noted, or listed as a reaction if it binds by over 1.8 eV. Each search's energies count from the lowest, in DFT, of a few forms of the layer alone, among them any lower one that it had itself made. These reactions were searched, unless a note says otherwise: the sort that is fastest on the clean face and up to two others, at the roomiest places that the layer leaves, and the likeliest of a few sorts of attack on the inhibitor. For each, the precursor was lowered into the layer from up to 32 starts, held with its bonds half made, and annealed. The lowest structures were climbed to saddles, or scanned along those bonds. Where the top was low, the precursor was also drawn back out by stages, to look for a higher point on its way in. DFT then converged the best path's top and its products, but didn't follow the path between them. A saddle has a negative curvature in DFT along the reacting bonds, and may have soft unstable motions besides. Where none was reached, the top is a structure that springs held, without the springs' energy, which can lie above or below the true saddle. Where the way in has a top too, the values are for the one whose free energy at 500 K is estimated to be higher, and each rate takes whichever is higher by its own method and temperature. A second learned potential also annealed some of the best structures, and its structure is used where DFT found that clearly lower. A lower pose or path, or another reaction altogether, may exist.", "states": "All of these are r²SCAN+rVV10's, unless a key names another method. An atom's number is its place in the cell, and a bonded neighbour is any atom within about 1.3 times the sum of the covalent radii, which at a saddle can be a mere contact. Energies count from the surface before the step, with any arriving gas far away. The dipole is the whole cell's, and is positive where its positive end is on top. The room above a site is the mean distance to the inhibitors' nearest heavy atom from points 1.5, 3 and 4.5 Å above it, each counted up to 6 Å. Positions are those of the precursor and the atoms that hold it, with the vacuum along +z.", "rates": "Rates are by transition-state theory, from each named method's energies on r²SCAN+rVV10's structures, with a value for each temperature. The spread is the range of the methods' logarithms. rev-vdW-DF2 and optB88-vdW are close kin, so their agreement shows little. Gases are ideal, with their translation, rigid rotation, symmetry number and spin. Estimated vibrations come from a rule of ours, which turns a gas's rigid motions into soft vibrations and is fitted to calculated ones, so their prefactors are only typical ones. On 919 calculated states, most of them outside that fit, it misses the free energy's thermal part by 12% on average (about 13-fold in a rate at 280 °C), and by far more with bulky ligands, so it's shifted to match a like calculated state where there is one. For a bulky precursor that is bonded or reacting on an insulator's layer, that shift instead comes from fits of ours to how tightly its structure is held, made on about 4,000 calculated states. With each face left out in turn, they miss those states' thermal part by 5% on average (about threefold in a rate at 250 °C). They're less sure in the most crowded states, and at a top that is no saddle. On a conductor's layer the same fits are used, and are less sure, since they were made on insulators. They're corrected there by half of their mean miss on the clean face, for that precursor or else for others. Every site is taken to cover 0.2 nm², to match the calculated one, to ignore its neighbours and to trap each molecule that strikes it while it's empty. Desorption follows from that by detailed balance. “At once” marks a constant over kT/h, about 10¹³ s⁻¹, where this theory fails and no spread is given. A reaction's rate is how fast an unreacted site is converted for good, if that were its only reaction. A product can fall back until its by-product leaves, or until a further step uses it up, which is assumed to take a second. Only the time that a site spends unreacted is counted, so a rate can exceed that step's. The rate includes the wait for a molecule, so it can't exceed the collisions, and methods that all reach that limit may still differ on the barrier. Tunnelling, other conformers and a weakly bound molecule's free gliding are left out, so the spread isn't the whole error. These are single steps on an ideal face, and not rates of growth."}, "known_errors": ["This method's transition states missed our check against measurements: r²SCAN+rVV10 put 18 of 19, mostly of small molecules on silicon and metals, lower against the gas than experiments do, and was off by 0.38 eV on average (76% of their mean size, or 3.7 decades in a rate at 250 °C), and rev-vdW-DF2 by 0.30 eV (59%). A second check judged r²SCAN+rVV10's mean errors by pass marks that we fixed beforehand. Its measurements are mostly of small molecules, and its desorptions mostly of weakly bound ones, near 200 K. The 55 free-energy barriers to desorption from metals were 22% off, mostly too high, which passes, but is no better than guessing one value for all (rev-vdW-DF2 was 30% off, mostly too low, and misses). Without Au and Ag r²SCAN+rVV10's error is 32%, which would miss. The 31 on bare oxides and graphite were 18% off, which passes (rev-vdW-DF2 was 29% off, and misses). The 20 prefactors of desorption were 1.5 decades off, mostly too high, which only just passes, but is no better than guessing one value for all. The 16 free-energy barriers to a first reaction on metals were 26% off, mostly too low, which misses (rev-vdW-DF2 was 26% off, mostly too low, and misses). The 14 free-energy barriers to a layer's decomposition on metals were 51% off, mostly too high, which misses, and is no better than guessing one value for all (rev-vdW-DF2 was 50% off, and misses). The worst was four times too high, in a perfect layer that left its fragments no free site, and 3 more layers gave no value. The 10 chances that a precursor reacts at a collision were 4.2 decades off, too high in 8, which misses, and is no better than guessing one value for all (rev-vdW-DF2 was 4.0 decades off, too high in 8, and misses). About half of those references are our estimates from the dose that saturates a face, whereas the calculation is for its best site. The 12 chances that H₂ or CH₄ reacts at a collision with a metal were 1.6 decades off, too high in 12, which passes (rev-vdW-DF2 was 1.0 decades off, too high in 10, and passes). The 43 full layers' densities were 27% off, which misses. On metals the outcome was right for 42 of 43 molecules that react on heating, and 18 of 27 that leave whole, which misses. Another 5 of its slowest cases hadn't ended. No rate was checked for a precursor of Mo, Ru or Hf, on a native oxide, or for any precursor on a layer.", "The layer is one packing in a small periodic cell, on an ideal slab, and a missing molecule repeats in every cell. A real layer has a range of gaps, and boundaries and dirt, and can spread aside to make room. A co-reactant can also change it, as by hydrolysing a silane's remaining ligands. So these numbers don't say whether a real film grows. No barrier in a layer has been checked against a measurement.", "Forty cases on layers were searched again, from another seed and with twice the effort. In r²SCAN+rVV10, 76 bound states moved by 0.06 eV on average (5% of the binding), and three were lower by 0.2 to 0.9 eV. 126 reactions' tops moved by 0.15 eV (13% of their mean distance from the gas's level): 12 were lower by 0.2 to 1.3 eV, and 14 higher by 0.2 to 1.0. So the fastest rate at 250 °C moved over a hundredfold on 17 of 75 faces. Both searches share their potentials and their rules for sites, and can miss the same path.", "Outside the rates, energies are electronic ones, extrapolated to no smearing, with no zero-point, thermal or entropy terms and no spin–orbit coupling. They hold for this slab and coverage, and the slab's size wasn't varied for this case.", "These are calculated steps on ideal slabs, and no forecast of whether or where a film grows, even where the methods agree. A rule that we built on such steps called 22 of 50 published cases of selective deposition rightly (44%), where always saying “no selectivity” gets 25."], "on_the_full_layer": {"the_layer_alone": {"room_above_the_roomiest_site_Å": 2.8, "work_function_eV": 3.19, "dipole_e_Å": 0.79}, "binding": {"value": {"quantity": "adsorption energy of the whole precursor, which is negative where it binds", "eV": {"r²SCAN+rVV10": -0.58, "optB88-vdW": -0.74, "rev-vdW-DF2": -0.48}, "agreement": "The slab's 3 methods with dispersion agree on the sign, and span 0.26 eV, or 45% of r²SCAN+rVV10's value."}, "held_by": "no bond or hydrogen bond, going by distances", "shortest_distances_Å": {"its H to an inhibitor's H": 2.14}, "height_of_its_Ru_above_the_undisturbed_layer's_highest_heavy_atom_Å": 1.4, "bader_charge_of_the_bound_molecule_e": -0.04}, "reactions": [{"sort": "scission of its Ru–CO bond", "equation": "Ru(tmm)(CO)₃ → Ru(tmm)(CO)₂* + CO*"}], "not_searched": ["No attack on the inhibitor was searched, since none of the usual sorts suits it and this precursor.", "The clean face's reaction Ru(tmm)(CO)₃ → C₇H₅O₃Ru* + H*, by C–H scission wasn't searched here."], "rates": {"celsius": [150, 250, 350], "gas_pressure_Pa": 10, "log10_collisions_with_a_site_per_second": [4.2, 4.2, 4.1], "the_whole_molecule": {"vibrations": "estimated", "entropy_of_adsorption_J_per_mol_K_at_250_C_and_1_bar": -184, "desorption": {"log10_rate_constant_per_second": {"r²SCAN+rVV10": [11.9, "at once", "at once"], "rev-vdW-DF2": ["at once", "at once", "at once"], "optB88-vdW": [10.1, 11.5, 12.5]}}, "log10_share_of_sites_taken_if_it_did_not_react": {"r²SCAN+rVV10": [-7.7, -8.9, -9.6], "rev-vdW-DF2": [-8.9, -9.8, -10.4], "optB88-vdW": [-5.8, -7.3, -8.3], "spread": [3.1, 2.5, 2.1]}}, "reactions": [{"equation": "Ru(tmm)(CO)₃ → Ru(tmm)(CO)₂* + CO*"}]}}, "on_the_layer_with_one_molecule_missing": {"the_layer_alone": {"room_above_the_roomiest_site_Å": 4.5, "work_function_eV": 3.55, "dipole_e_Å": 0.62}, "binding": {"value": {"quantity": "adsorption energy of the whole precursor, which is negative where it binds", "eV": {"r²SCAN+rVV10": -1.5, "optB88-vdW": -0.85, "rev-vdW-DF2": -0.79}, "agreement": "The slab's 3 methods with dispersion agree on the sign, and span 0.71 eV, or 47% of r²SCAN+rVV10's value."}, "held_by": "bonding of its C to the face's Cu and bonding of its Ru to the face's Cu", "shortest_distances_Å": {"its C to the face's Cu": 2.0}, "height_of_its_Ru_above_the_undisturbed_layer's_highest_heavy_atom_Å": -2.4, "bader_charge_of_the_bound_molecule_e": -1.1}, "reactions": [{"sort": "scission of its Ru–CO bond", "equation": "Ru(tmm)(CO)₃ → Ru(tmm)(CO)₂* + CO*", "outcome": "DFT converged a saddle, which in the learned potential leads from the whole precursor to the products. On the way in between the inhibitors, the potential found no hump that lay above both its own top of the reaction and a level 1.1 eV under the gas.", "values": [{"quantity": "energy of the saddle, from the layer and the gas apart", "eV": {"r²SCAN+rVV10": -1.2, "optB88-vdW": -0.61, "rev-vdW-DF2": -0.53}, "agreement": "The slab's 3 methods with dispersion agree on the sign, and span 0.67 eV, or 56% of r²SCAN+rVV10's value."}, {"quantity": "barrier, from the bound precursor to the saddle", "eV": {"r²SCAN+rVV10": 0.3, "optB88-vdW": 0.24, "rev-vdW-DF2": 0.27}, "agreement": "The slab's 3 methods with dispersion span 0.06 eV, or 20% of r²SCAN+rVV10's value."}, {"quantity": "that top less the same reaction's on the clean face, each from its own reactants apart, in its own cell and at its own best site, which needn't be the same one", "eV": {"r²SCAN+rVV10": 0.04, "optB88-vdW": -0.14, "rev-vdW-DF2": -0.03}, "agreement": "The slab's 3 methods with dispersion disagree on the sign, and span 0.18 eV, about a value near zero."}, {"quantity": "reaction energy with all the products on the surface, from the layer and the gas apart", "eV": {"r²SCAN+rVV10": -1.92, "optB88-vdW": -1.39, "rev-vdW-DF2": -1.28}, "agreement": "The slab's 3 methods with dispersion agree on the sign, and span 0.64 eV, or 33% of r²SCAN+rVV10's value."}], "states": [{"state": "the reaction's top", "energy_eV": -1.2, "lengths_Å": {"Ru86–C97": 2.53, "C97–Cu51": 1.9}, "height_of_its_Ru_above_the_undisturbed_layer's_highest_heavy_atom_Å": -2.5, "bonded_neighbours_Å": {"Cu51": "C97 1.90, 8 Cu at 2.47 to 2.59, Ru86 2.70", "Ru86": "C99 1.86, C101 1.91, C90 2.18, C88 2.24, C87 2.29, C97 2.53, Cu51 2.70, Cu63 2.70, Cu64 2.77, Cu52 2.77", "C97": "O98 1.18, Cu51 1.90, Cu50 2.19, Ru86 2.53"}, "bader_charges_e": {"Cu51": 0.17, "Ru86": 0.58, "C97": 0.74}, "work_function_eV": 3.84, "dipole_e_Å": 0.44}, {"state": "the products on the surface", "energy_eV": -1.92, "lengths_Å": {"Ru86–C97": 5.14, "C97–Cu51": 4.09}, "height_of_its_Ru_above_the_undisturbed_layer's_highest_heavy_atom_Å": -2.6, "bonded_neighbours_Å": {"Cu51": "8 Cu at 2.49 to 2.56, Ru86 2.70", "Ru86": "C99 1.89, C101 1.92, C88 2.08, C90 2.21, C87 2.27, C89 2.28, Cu52 2.63, Cu64 2.65, Cu51 2.70, Cu63 2.71", "C97": "O98 1.17, Cu49 1.93, Cu50 1.97"}, "bader_charges_e": {"Cu51": 0.06, "Ru86": 0.59, "C97": 0.79}, "work_function_eV": 3.69, "dipole_e_Å": 0.51}], "positions_Å": {"the reaction's top": "Cu50 5.01 -2.55 11.31; Cu51 5.01 -0.08 11.43; Cu52 5.09 2.50 11.50; Cu56 7.53 2.49 11.34; Cu64 2.59 2.53 11.41; Ru86 3.75 1.11 13.49; C87 5.79 1.07 14.52; C88 5.46 2.39 14.16; C89 6.21 3.13 13.15; C90 4.21 2.87 14.69; H91 5.59 0.72 15.52; H92 6.63 0.60 14.01; H93 6.04 4.21 13.26; H94 7.28 2.95 13.29; H95 3.86 3.83 14.33; H96 3.97 2.66 15.72; C97 4.77 -1.15 12.98; O98 4.94 -1.88 13.89; C99 3.20 0.18 15.00; O100 2.89 -0.33 15.99; C101 1.96 1.75 13.23; O102 0.88 2.07 13.61"}}], "not_searched": ["No further reaction was searched, since in the learned potential the precursor reacts freely with the face itself."], "rates": {"celsius": [150, 250, 350], "gas_pressure_Pa": 10, "log10_collisions_with_a_site_per_second": [4.2, 4.2, 4.1], "the_whole_molecule": {"vibrations": "estimated", "entropy_of_adsorption_J_per_mol_K_at_250_C_and_1_bar": -203, "desorption": {"log10_prefactor_per_second_at_250_C": 18.6, "arrhenius_activation_energy_eV_at_250_C": {"r²SCAN+rVV10": 1.45, "rev-vdW-DF2": 0.74, "optB88-vdW": 0.8}, "log10_rate_constant_per_second": {"r²SCAN+rVV10": [1.3, 4.6, 6.8], "rev-vdW-DF2": [9.7, 11.4, 12.5], "optB88-vdW": [9.1, 10.9, 12.1], "spread": [8.4, 6.8, 5.7]}}, "log10_share_of_sites_taken_if_it_did_not_react": {"r²SCAN+rVV10": [0.0, -0.6, -2.7], "rev-vdW-DF2": [-5.5, -7.2, -8.4], "optB88-vdW": [-4.8, -6.7, -8.0], "spread": [5.5, 6.6, 5.7]}}, "reactions": [{"equation": "Ru(tmm)(CO)₃ → Ru(tmm)(CO)₂* + CO*", "note": "By r²SCAN+rVV10 at 350 °C its product mostly falls back, so its rate rests on the assumed further step, and would be higher if that is quicker, as when its parts move apart on the metal or one of them desorbs.", "vibrations": "estimated", "over_its_transition_state_from_the_bound_molecule": {"log10_prefactor_per_second_at_250_C": 12.9, "arrhenius_activation_energy_eV_at_250_C": {"r²SCAN+rVV10": 0.28, "rev-vdW-DF2": 0.25, "optB88-vdW": 0.22}, "log10_rate_constant_per_second": {"r²SCAN+rVV10": [9.5, 10.1, 10.6], "rev-vdW-DF2": [9.9, 10.5, 10.9], "optB88-vdW": [10.3, 10.8, 11.1], "spread": [0.8, 0.7, 0.5]}}, "log10_reverse_rate_constant_per_second": {"r²SCAN+rVV10": [3.7, 5.3, 6.4], "rev-vdW-DF2": [3.4, 5.1, 6.2], "optB88-vdW": [3.1, 4.8, 6.0], "spread": [0.6, 0.5, 0.4]}, "log10_rate_of_first_reaching_its_product_per_site_per_second": {"r²SCAN+rVV10": [4.2, 4.2, 4.1], "rev-vdW-DF2": [4.0, 3.2, 2.4], "optB88-vdW": [4.2, 3.8, 3.1], "spread": [0.2, 1.0, 1.7]}, "log10_rate_per_site_per_second": {"r²SCAN+rVV10": [4.2, 3.9, 1.5], "rev-vdW-DF2": [1.0, -1.8, -3.8], "optB88-vdW": [2.4, -0.8, -2.9], "spread": [3.2, 5.7, 5.3]}}]}}, "run_times": ["annealing of the layer with the learned potential PET-MAD and D3(BJ), 2 runs (85 to 106 atoms): 174 to 254 s each on 16 vCPUs (AMD EPYC, Intel Xeon).", "search for the precursor's poses on the layer with the learned potential PET-MAD and D3(BJ), 2 runs (102 to 123 atoms): 397 to 566 s each on 16 vCPUs (Intel Xeon).", "search for the precursor's reaction in the layer with the learned potential PET-MAD and D3(BJ), 2 runs (102 to 123 atoms): 1,113 to 2,025 s each on 16 vCPUs (AMD EPYC, Intel Xeon).", "r²SCAN+rVV10 relaxation of a molecule in the DFT code, with the learned potential PET-MAD choosing the steps (17 atoms): 42 s on 8 vCPUs (AMD EPYC).", "r²SCAN+rVV10 single point of a molecule in the DFT code, with a search for lower electronic states (17 atoms): 45 s on 8 vCPUs (AMD EPYC).", "r²SCAN+rVV10 relaxation, with the learned potential PET-MAD choosing the steps, 9 runs (85 to 123 atoms): 50 to 558 s each on 16 vCPUs (AMD EPYC, Intel Xeon).", "anneals by molecular dynamics, and relaxations with a learned potential, and not DFT, 6 runs (102 to 123 atoms): 115 to 179 s each on one shared H100.", "r²SCAN+rVV10 single point, with a search for lower electronic states, 8 runs (85 to 123 atoms): 592 to 1,882 s each on 16 vCPUs (Intel Xeon).", "r²SCAN+rVV10 search for a saddle in the DFT code, with the learned potential PET-MAD choosing the steps, 2 runs (102 to 123 atoms): 280 to 1,030 s each on 16 vCPUs (Intel Xeon).", "rev-vdW-DF2 single point, with a search for lower electronic states, 8 runs (85 to 123 atoms): 257 to 530 s each on 16 vCPUs (AMD EPYC, Intel Xeon).", "optB88-vdW single point, with a search for lower electronic states, 8 runs (85 to 123 atoms): 235 to 978 s each on 16 vCPUs (AMD EPYC, Intel Xeon).", "rev-vdW-DF2 single point of a molecule in the DFT code, with a search for lower electronic states (17 atoms): 36 s on 8 vCPUs (AMD EPYC).", "optB88-vdW single point of a molecule in the DFT code, with a search for lower electronic states (17 atoms): 38 s on 8 vCPUs (AMD EPYC)."]}